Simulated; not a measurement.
{"formula": "C10H8N4O3S", "space_group": "P2_1", "property": "Bader charges", "method": {"name": "r²SCAN+rVV10, with Bader's analysis of the density", "program": "our DFT code", "known_error": "In our tests on over 100 crystals, our DFT code's and VASP's mean charges of an element differed by 0.01 e in the median, and by about 0.3 e at most, in perchlorates, where our DFT code's match a calculation with all the electrons."}, "notes": ["Sites are numbered by element in the order of the structure's list, and are given only where an element's atoms differ by 0.05 e or more.", "A Bader charge is not an oxidation state: in a salt it's usually smaller, and in an alloy it also counts how the atoms share the space.", "Our own script averages the atoms' charges, and gives any maximum of the density on a bond between two like atoms of a non-metal or metalloid to those atoms.", "The remaining notes are on the crystal's structure and ground state.", "In a crystal of molecules, the gap in r²SCAN+rVV10 was typically 35 to 45% narrower than by G₀W₀ in our tests."], "structure": {"cell": {"a": 9.493, "b": 4.816, "c": 11.905, "beta": 105.6}, "sites": [["C", "2a", 0.0785, 0, 0.1655], ["C", "2a", 0.1024, 0.3168, 0.7998], ["C", "2a", 0.1376, 0.3829, 0.443], ["C", "2a", 0.1549, 0.2932, 0.3366], ["C", "2a", 0.2311, 0.586, 0.5032], ["C", "2a", 0.2659, 0.3981, 0.2907], ["C", "2a", 0.2855, 0.2969, 0.1793], ["C", "2a", 0.3403, 0.6982, 0.4581], ["C", "2a", 0.3586, 0.6037, 0.3531], ["C", "2a", 0.404, 0.3718, 0.8686], ["H", "2a", 0.0528, 0.2955, 0.4775], ["H", "2a", 0.1977, 0.0254, 0.0447], ["H", "2a", 0.2182, 0.6595, 0.5857], ["H", "2a", 0.3949, 0.4562, 0.9511], ["H", "2a", 0.3899, 0.5328, 0.8023], ["H", "2a", 0.4113, 0.8585, 0.5064], ["H", "2a", 0.445, 0.6821, 0.318], ["H", "2a", 0.5065, 0.2593, 0.8792], ["O", "2a", 0.2649, 0.9287, 0.9129], ["O", "2a", 0.2727, 0.0188, 0.7083], ["O", "2a", 0.3791, 0.3839, 0.135], ["N", "2a", 0.0259, 0.3199, 0.881], ["N", "2a", 0.0548, 0.4763, 0.7074], ["N", "2a", 0.0634, 0.0963, 0.2691], ["N", "2a", 0.1908, 0.0892, 0.1251], ["S", "2a", 0.2661, 0.1235, 0.8202]], "relaxed_in": "r²SCAN+rVV10", "starting_structure": "a measured one from the Crystallography Open Database"}, "values": {"mean_charges_e": {"C": 0.41, "H": 0.17, "O": -1.33, "N": -1.04, "S": 2.68}, "charges_of_unlike_sites_e": {"C1": 1.64, "C2": 0.94, "C3": 0.02, "C4": 0.36, "C5": -0.02, "C6": -0.02, "C7": 1.49, "C8": -0.03, "C9": -0.03, "C10": -0.23, "H1": 0.11, "H2": 0.54, "H3": 0.13, "H4": 0.14, "H5": 0.1, "H6": 0.07, "H7": 0.1, "H8": 0.14, "O1": -1.38, "O2": -1.38, "O3": -1.22, "N1": -1.19, "N2": -0.69, "N3": -0.94, "N4": -1.34}, "mean_basin_volumes_Å3": {"C": 9.5, "H": 5.6, "O": 18.3, "N": 14.2, "S": 6.8}}, "ground_state": {"method": "r²SCAN+rVV10", "program": "our DFT code", "energy_above_hull_meV_per_atom": 245, "magnetic_order": "none"}, "run_times": {"this_property": ["Our DFT code, r²SCAN+rVV10 single point with Bader charges (52 atoms, 80 k-points): 30 s on 16 vCPUs (AMD EPYC)."]}}